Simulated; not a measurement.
{"formula": "VP4", "space_group": "C2/c", "property": "magnetic ground state among collinear orders", "method": {"name": "r²SCAN", "program": "dft", "known_error": "On metals of V to Ni other than oxides and halides in our tests, it told rightly whether a magnet has a net moment or is an antiferromagnet in 82 of 96, made strong magnets' net moments 14% too large on average, and gave moments to 13 of 22 that have no magnetic order. Its competing phases and elements may have used any of our builds. Put on one zero, their energies agreed within 0.13 meV per atom in nine of ten, but about one magnetic run in fifty ended in another state."}, "notes": ["The moments are spins alone, and a site's is that within a sphere whose radius is about 0.4 of its atom's shortest bond.", "A label such as V1 counts that element's sites, in the structure's order.", "Moments that are too large can reverse the polarisation's sign, as they do in iron.", "A crystal with this formula and space group has been made, but this one began from another, predicted structure, and needn't have the same arrangement of atoms.", "In our tests r²SCAN made most magnetic metals' net moments too large, a few by over half. A weak moment can be several times too large, and even a large one may not be real."], "caution": "Some of these results are doubtful; see the notes after them.", "values": {"magnetic_order": "ferrimagnetic", "kind_of_order_is_decided_in_this_method": true, "net_moment_μB_per_formula_unit": 0.5, "magnetisation_T": 0.071, "site_moments_μB": {"V1": 1.69, "V2": -1.03}, "spin_polarisation_at_fermi_level_percent": -14, "list_of_orders": [{"order": "the ground state's order (spins opposed in all of the V1–V2 pairs at 3.34 Å, all at 5.15 Å, none of the V1–V1 pairs at 5.99 Å and none of the V2–V2 pairs at 6.14 Å)", "energy_meV_per_magnetic_atom": 0}, {"order": "spins opposed in all of the V1–V2 pairs at 3.34 Å, half at 5.15 Å, none of the V1–V1 pairs at 5.99 Å and half of the V2–V2 pairs at 6.14 Å", "energy_meV_per_magnetic_atom": 14.0}, {"order": "spins opposed in all of the V1–V2 pairs at 3.34 Å, none at 5.15 Å, none of the V1–V1 pairs at 5.99 Å and all of the V2–V2 pairs at 6.14 Å", "energy_meV_per_magnetic_atom": 15.7}]}, "structure": {"cell": {"a": 5.285, "b": 11.087, "c": 11.179, "beta": 94.63}, "sites": [["V", "4c", 0.25, 0.25, 0], ["V", "4e", 0, 0.6155, 0.25], ["P", "8f", 0.0577, 0.4121, 0.5418], ["P", "8f", 0.0687, 0.0924, 0.5279], ["P", "8f", 0.1911, 0.2692, 0.2187], ["P", "8f", 0.1941, 0.0449, 0.7181]], "relaxed_in": "r²SCAN", "starting_structure": "a guess, made by putting other elements into another crystal's structure, and relaxing or resizing it with learned potentials"}, "ground_state": {"method": "r²SCAN", "program": "dft", "energy_above_hull_meV_per_atom": 21}, "notes_on_the_results": {"notes": ["By their coarse meshes of k-points, the list's energies can be several meV off.", "The polarisation is averaged over about 0.1 eV, and is negative since it favours the minority spin.", "The crystal lies 21 meV per atom above another structure of this formula, a measured one (COD 1536132) in space group C2/c too but with its atoms arranged differently.", "Spins are opposed in all of the V1–V2 pairs at 3.34 Å.", "This is the lowest state found from 12 collinear starts. The list's distances and energies, per V, are from rougher runs with fewer k-points, on the structure relaxed from parallel spins. Some spins of a parallel start turned over by themselves, so there is no relaxed parallel state to compare with. The list leaves out further states, from +48 up."]}}